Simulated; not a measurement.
{"step": "CH3C(C)O* → CH3CO* + C*", "face": "Pt(111)", "about": "Part of a network of reactions for the thermal atomic layer deposition of Pt on itself. The slab was cut from the crystal at rev-vdW-DF2's lattice (a = 3.954 Å), and is 6.8 Å thick, with its lowest 50% of atoms held. In rev-vdW-DF2's tests of this slab with Cl, CO and an adatom, a finer k-mesh than the energies' moved an energy of adsorption by up to 0.02 eV (1.5%), a wider cell (where the site was the same) by 0.03 eV (1.7%), and more held layers by 0.04 eV (2.7%), where the percentages are of those energies' mean size.", "method": "Plane-wave PAW DFT in our DFT code. rev-vdW-DF2 made the structures and vibrations, from starts that learned potentials proposed, and r²SCAN+rVV10, optB88-vdW and RPBE are single points on those structures. optB88-vdW is close kin to rev-vdW-DF2, so their agreement shows little, and RPBE has no dispersion, so it binds large fragments too weakly. A star marks what is adsorbed. Each fragment is alone in its cell on a clean face, where a film that grows is crowded and rough. Energies are electronic, with no zero-point energy unless they say so. The slab is Pt76, with its lowest 38 atoms held, in a cell of 1.29 nm² by 25 Å, with a dipole correction. Its k-mesh is 2×2 shifted for structures and 3×3 shifted for energies, which are extrapolated from a Gaussian smearing of 0.2 eV. Each energy had a search for lower electronic states. rev-vdW-DF2's also tested for a magnet, and the other methods have spin only where it found one. Wavenumbers are with the slab held still, so by the reduced mass the stretch of a bond to one of its atoms is too low, by up to about half where that atom is much the lighter. Reactants and products are each at their lowest found, and apart, from runs that aren't among those timed here. Atoms count as bonded within 1.22 times the sum of their covalent radii plus 0.1 Å, and hollows of different stacking aren't told apart.", "search": "The learned potential PET-MAD began 18 scans and 40 guesses with the bonds half made, and refined the lowest, which it also tried at 24 other places. Another learned potential climbed from 32 copies of the lowest tops. DFT tried 4 of the lowest paths, and a lower one may exist. Moves between sites and conformers are taken to be faster than the step. One calculator jumped between all these structures, which is the likely cause of any warning on its trajectory's energy.", "known_errors": ["Against 15 barriers of small molecules on Ru, Rh, Ir and NiAl, derived from measurements (three are those of functionals that match molecular beams, one of them RPBE), the mean absolute error was 0.41 eV (46% of the mean size) in rev-vdW-DF2, 0.50 (55%) in r²SCAN+rVV10, 0.35 (39%) in optB88-vdW and 0.16 (18%) in RPBE. On average rev-vdW-DF2 put the 7 from the gas 0.56 eV (77%) too low, the 5 splittings on the surface 0.29 eV (31%) too low and the 3 recombinations 0.28 eV (22%) too high. In rev-vdW-DF2, 29 differences between them of over 0.2 eV (0.87 on average) were 58% off, and 86% had the right sign. So rev-vdW-DF2 missed our pass mark (0.2 eV and 25%, with differences under 50% off and 85% right in sign). RPBE met it. Trends between faces are barely tested. No measured case had a halogen, a precursor or a large ligand, or was on Mo or a silicide.", "A random 162 steps were searched again on PET-MAD alone, about three times as hard and from another seed. In rev-vdW-DF2 its top was over 0.1 eV lower (about 14% of a typical barrier) in 24, and that much higher in 11. Only 10 of the lower ones were converged saddles that lead to the products, and those were at most 0.5 eV lower.", "As a test of the program alone, VASP made r²SCAN+rVV10 single points on the same structures for 1099 steps of smaller fragments without spin. Its barriers differed from our DFT code's by a mean 0.004 eV (0.6% of their mean size), and by at most 0.03."], "outcome": "The top is a saddle that was converged on DFT's forces, with a negative curvature along its mode. DFT relaxations from its two sides gave the structures before and after it. Those could stop at 0.05 eV/Å, so either may be a shelf and no true minimum.", "top_above_the_reactants_eV": {"rev-vdW-DF2": 1.02, "r²SCAN+rVV10": 0.97, "optB88-vdW": 1.07, "RPBE": 1.23, "range": "0.26 eV, 24% of their mean size (0.10 eV without RPBE)"}, "reaction_energy_eV": {"rev-vdW-DF2": 0.01, "r²SCAN+rVV10": -0.24, "optB88-vdW": 0.07, "RPBE": 0.34, "range": "0.58 eV, 352% of their mean size (0.31 eV without RPBE)", "signs": "differ"}, "rates": {"about": "By transition-state theory, at kT/h over the highest in free energy of the top and the two sides, with no tunnelling, diffusion or count of equivalent paths. Where two fragments meet, a constant is per site, and is to be multiplied by both coverages. The adsorbate's atoms vibrate harmonically on a rigid slab, with imaginary modes and those under 50 cm⁻¹ raised to that, which understates the entropy of what is loosely bound.", "°C": [200, 300, 400], "forward": {"rev-vdW-DF2_zero_point_change_to_the_top_eV": -0.06, "rev-vdW-DF2_prefactor_over_the_top_at_300_°C_per_s": "2.8e+12", "log10_rate_constant_per_s": {"rev-vdW-DF2": [2.1, 4.0, 5.3], "r²SCAN+rVV10": [2.6, 4.4, 5.6], "optB88-vdW": [1.6, 3.5, 4.9], "RPBE": [-0.1, 2.2, 3.7], "range": [2.7, 2.2, 1.9], "range_without_RPBE": [1.0, 0.9, 0.7]}}, "backward": {"rev-vdW-DF2_zero_point_change_to_the_top_eV": -0.04, "rev-vdW-DF2_prefactor_over_the_top_at_300_°C_per_s": "9.8e+12", "log10_rate_constant_per_s": {"rev-vdW-DF2": [2.5, 4.4, 5.7], "r²SCAN+rVV10": [0.4, 2.7, 4.3], "optB88-vdW": [2.7, 4.6, 5.9], "RPBE": [3.9, 5.5, 6.7], "range": [3.5, 2.8, 2.4], "range_without_RPBE": [2.3, 1.9, 1.6]}}}, "in_rev-vdW-DF2": {"apart": {"CH3C(C)O*": "C to 3 Pt", "CH3CO*": "C to 1 Pt; O to 1 Pt", "C*": "C to 3 Pt"}, "along_the_path": {"before": {"eV_against_the_top_on_the_structures_mesh": -1.02, "parting_C1–C2_Å": 1.51, "bonded": "C to 3 Pt"}, "top": {"eV_against_the_top_on_the_structures_mesh": 0.0, "parting_C1–C2_Å": 1.99, "bonded": "C to 3 Pt; C to 1 Pt"}, "after": {"eV_against_the_top_on_the_structures_mesh": -0.59, "parting_C1–C2_Å": 2.87, "bonded": "C to 3 Pt; C to 1 Pt"}}, "at_the_top": {"bonds_to_the_slab_Å": {"C1–Pt(s)": [1.92, 1.92, 2.01], "C2–Pt(s)": [2.23]}, "own_bonds_Å": {"C2–C3": 1.5, "C3–H4": 1.1, "C3–H5": 1.1, "C3–H6": 1.1, "C2–O7": 1.2}, "bader_charge_e": -0.18, "bader_charges_e": {"C1": -0.29, "C2": 0.96, "C3": 0.03, "H4": 0.05, "H5": 0.06, "H6": 0.06, "O7": -1.05}, "work_function_eV": {"clean": 5.95, "with_it": 5.57}, "d_band_centre_of_the_bonded_atoms_when_clean_eV": -2.18, "largest_move_of_a_slab_atom_Å": 0.26, "wavenumbers_cm-1": "371i 61 100 129 150 203 279 426 499 545 632 909 951 1020 1322 1388 1399 1718 2935 3010 3032", "structure_Å": "C1 0.00 0.00 0.99; C2 1.43 0.05 2.37; C3 1.45 1.36 3.09; H4 0.94 2.15 2.52; H5 0.98 1.23 4.07; H6 2.50 1.65 3.23; O7 1.68 -1.03 2.83; Pt(s) -0.64 -1.58 0.10; Pt(s) -0.98 1.40 0.12; Pt(s) 1.82 0.22 0.18"}}, "run_times": ["a search for a fragment's poses with the learned potential PET-MAD (83 atoms): 469 s on 16 vCPUs (AMD EPYC).", "a search for a step's saddles with the learned potential PET-MAD (83 atoms): 473 s on 16 vCPUs (AMD EPYC).", "rev-vdW-DF2 search for a saddle and its ends in our DFT code, with the learned potential PET-MAD choosing the steps, 2 runs (83 atoms): 622 to 1,571 s each on 16 vCPUs (AMD EPYC, Intel Xeon).", "rev-vdW-DF2 relaxation of a slab in our DFT code (76 atoms): 85 s on 16 vCPUs (Intel Xeon).", "rev-vdW-DF2 single point on a slab in our DFT code, with a search for lower electronic states, 3 runs (76 to 83 atoms): 26 to 1,066 s each on 16 vCPUs (AMD EPYC, Intel Xeon).", "r²SCAN+rVV10 single point on a slab in our DFT code, with a search for lower electronic states, 2 runs (76 to 83 atoms): 201 to 286 s each on 16 vCPUs (AMD EPYC).", "optB88-vdW single point on a slab in our DFT code, with a search for lower electronic states, 2 runs (76 to 83 atoms): 106 to 107 s each on 16 vCPUs (AMD EPYC).", "RPBE single point on a slab in our DFT code, with a search for lower electronic states, 2 runs (76 to 83 atoms): 63 to 88 s each on 16 vCPUs (AMD EPYC, Intel Xeon).", "searches for saddles and their ends with a learned potential, and not DFT (83 atoms): 22 s on one shared H100.", "rev-vdW-DF2 force constants of an adsorbate by finite differences in our DFT code, 2 runs (83 atoms): 867 to 1,227 s each on 16 vCPUs (Intel Xeon)."]}